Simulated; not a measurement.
{"formula": "ZnGa2O4", "space_group": "Fd-3m", "property": "electric field gradients and quadrupole couplings", "method": {"name": "r²SCAN", "program": "dft", "known_error": "In our tests on 74 crystals, 83 quadrupole couplings of various elements lay typically 10% from the measured ones, and within 25% four times in five, though small ones can be far off."}, "notes": ["The gradients are for atoms at rest. Vzz is the tensor's principal value of largest size. A coupling is the size of eQVzz/h, for the isotope's tabulated quadrupole moment Q (Stone, IAEA, INDC(NDS)-0833, 2021).", "The remaining notes are on the crystal's structure and ground state.", "The gap in r²SCAN is typically 20 to 30% too narrow, by our tests."], "caution": "The crystal's structure or ground state is in some doubt; see the notes after the results.", "structure": {"origin_choice": 2, "cell": {"a": 8.328}, "sites": [["Zn", "8a", 0.125, 0.125, 0.125], ["Ga", "16d", 0.5, 0.5, 0.5], ["O", "32e", 0.2616, 0.2616, 0.2616]], "relaxed_in": "r²SCAN", "starting_structure": "a calculated one from the Materials Project"}, "values": {"sites": {"Zn": {"Vzz_1e21_V_per_m2": 0.0}, "Ga": {"Vzz_1e21_V_per_m2": -1.99, "asymmetry": 0.0, "Vzz_axis": "along ⟨111⟩", "isotope": "69Ga", "quadrupole_coupling_size_MHz": 8.23, "highest_NQR_line_MHz": 4.11}, "O": {"Vzz_1e21_V_per_m2": 1.35, "asymmetry": 0.0, "isotope": "17O", "quadrupole_coupling_size_MHz": 0.836, "highest_NQR_line_MHz": 0.251}}}, "ground_state": {"method": "r²SCAN", "program": "dft", "energy_above_hull_meV_per_atom": 0, "magnetic_order": "none"}, "notes_on_the_results": {"notes": ["By Löwdin's projections, Ga's p orbital along the axis of Vzz holds 0.43 electrons, and the two across it 0.44 each on average. These counts move charge from anions to cations, so they compare only between sites with like neighbours, and to about 0.03 electron. So small an imbalance says little about the gradient.", "The remaining notes are on the crystal's structure and ground state.", "Learned potentials relaxed some other structures of this formula and put them higher, and DFT didn't calculate them, so one may still be lower."]}, "run_times": {"this_property": ["r²SCAN single point with electric field gradients (14 atoms, 7×7×7 k-mesh): 7 s on 4 vCPUs (Intel Xeon).", "r²SCAN single point (14 atoms, 7×7×7 k-mesh): 7 s on 4 vCPUs (Intel Xeon).", "Together these used 56 vCPU-seconds."]}}